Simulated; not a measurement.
{"series": "on α-cristobalite SiO₂(101) with 4.9 single silanols per nm²: first SiH(NMe₂)₃ binds at O–H and loses NMe₂ as HNMe₂; and in this step HY replaces the grafted group's H with Y, releasing H₂", "what_changes": "the molecule HY", "about": "These values are gathered from the members' own records, and the series may have further members that aren't given here. A pair of members is compared in the methods that have both. The methods disagree on it if two put it in opposite orders, each by more than any stated margin, and it's otherwise too close to tell if one is within that margin. Signs are counted likewise. A percentage is null where the mean size is within the margin. Agreement between methods doesn't show that they're right.", "quantities": [{"quantity": "the barrier from the lowest earlier minimum on the surface to the saddle, in eV", "methods_and_checks": ["Plane-wave PAW DFT on slabs in VASP 6.6.1, with no zero-point terms. A learned potential proposed the structures, r²SCAN+rVV10 converged them, and any other method is a single point on those. This sort of step missed our check against measurements. Against 4 measured apparent activation energies, of silanes with silica's OH and of water with Al–CH₃, with zero-point terms added, r²SCAN+rVV10 was off by 0.27 eV on average (31% of their mean size), and too low in 2. On the same structures the error was 0.26 eV (30%) in HSE06-D3(BJ), 0.28 eV (33%) in rev-vdW-DF2, 0.48 eV (56%) in RPBE. Of 5 differences over 0.3 eV between those cases, r²SCAN+rVV10 had the right sign in 3, and was off by 0.45 eV (55%) on average. One reference was measured in supercritical CO₂, and one is our slope through two measured rates. No barrier of a metal precursor, or on a nitride, was checked. As a rough test of energies, one molecule's ligand exchanges in r²SCAN+rVV10 released this share of a whole cycle's measured heat, which includes the film's condensation: 72% for Al₂O₃. These checks, and any counts of repeated searches, are from calculations in our DFT code, another code. On our DFT code's structures for 81 cases, VASP's barriers and energies differed from that code's by a mean 0.016 eV in r²SCAN+rVV10 (1.4% of their mean size), by 0.009 eV or less in HSE06-D3(BJ) and RPBE (under 1%), and by 0.031 eV in rev-vdW-DF2 (3%). In the 38 quickest of 64 cases that were repeated whole, r²SCAN+rVV10's values differed by a median 0.013 eV (1%). But three of those searches ended with another path or site, and had values up to fourfold, or 1.5 eV, apart. RPBE has no dispersion term, so can put a state that dispersion binds, as it does a large adsorbed molecule, far too high. The methods' agreement is therefore also counted without it. A value “on a cluster” is a hybrid's on the slab, corrected to the named method on a cluster that is cut from it, and so isn't independent of that hybrid's."], "members": [{"member": "H₂O", "note": "Its own record lists a doubt.", "r²SCAN+rVV10": 1.73, "CCSD(T) on a cluster": 2.08, "HSE06-D3(BJ)": 1.83, "rev-vdW-DF2": 1.72, "RPBE": 1.66, "ωB97M-V on a cluster": 1.99}, {"member": "NH₃", "note": "Its own record lists a doubt.", "r²SCAN+rVV10": 1.54, "CCSD(T) on a cluster": 1.89, "HSE06-D3(BJ)": 1.66, "rev-vdW-DF2": 1.56, "RPBE": 1.81, "ωB97M-V on a cluster": 1.84}], "agreement": {"margin": 0.03, "all methods but CCSD(T) on a cluster and RPBE and ωB97M-V on a cluster": {"on_each_member's_sign": {"agree": 2, "disagree": 0}, "on_each_pair's_order": {"agree": 1, "disagree": 0}}, "all methods": {"on_each_member's_sign": {"agree": 2, "disagree": 0}, "on_each_pair's_order": {"agree": 0, "disagree": 1}}, "HSE06-D3(BJ) against r²SCAN+rVV10": {"on_each_member's_sign": {"agree": 2, "disagree": 0}, "on_each_pair's_order": {"agree": 1, "disagree": 0}, "mean_difference": 0.11, "mean_absolute_difference_as_percent_of_the_mean_size": 6.7, "mean_absolute_difference_in_changes_between_members_as_percent_of_their_mean_size": 10.5}, "rev-vdW-DF2 against r²SCAN+rVV10": {"on_each_member's_sign": {"agree": 2, "disagree": 0}, "on_each_pair's_order": {"agree": 1, "disagree": 0}, "mean_difference": 0.005, "mean_absolute_difference_as_percent_of_the_mean_size": 0.9, "mean_absolute_difference_in_changes_between_members_as_percent_of_their_mean_size": 15.8}, "CCSD(T) on a cluster against r²SCAN+rVV10": {"on_each_member's_sign": {"agree": 2, "disagree": 0}, "on_each_pair's_order": {"agree": 1, "disagree": 0}, "mean_difference": 0.35, "mean_absolute_difference_as_percent_of_the_mean_size": 21.4, "mean_absolute_difference_in_changes_between_members_as_percent_of_their_mean_size": 0.0}, "RPBE against r²SCAN+rVV10": {"on_each_member's_sign": {"agree": 2, "disagree": 0}, "on_each_pair's_order": {"agree": 0, "disagree": 1}, "mean_difference": 0.1, "mean_absolute_difference_as_percent_of_the_mean_size": 10.4, "mean_absolute_difference_in_changes_between_members_as_percent_of_their_mean_size": 178.9}, "ωB97M-V on a cluster against r²SCAN+rVV10": {"on_each_member's_sign": {"agree": 2, "disagree": 0}, "on_each_pair's_order": {"agree": 1, "disagree": 0}, "mean_difference": 0.28, "mean_absolute_difference_as_percent_of_the_mean_size": 17.1, "mean_absolute_difference_in_changes_between_members_as_percent_of_their_mean_size": 21.1}}}, {"quantity": "the largest rise on the whole way from the reactants to the products, any desorption included, in eV", "methods_and_checks": ["Plane-wave PAW DFT on slabs in VASP 6.6.1, with no zero-point terms. A learned potential proposed the structures, r²SCAN+rVV10 converged them, and any other method is a single point on those. This sort of step missed our check against measurements. Against 4 measured apparent activation energies, of silanes with silica's OH and of water with Al–CH₃, with zero-point terms added, r²SCAN+rVV10 was off by 0.27 eV on average (31% of their mean size), and too low in 2. On the same structures the error was 0.26 eV (30%) in HSE06-D3(BJ), 0.28 eV (33%) in rev-vdW-DF2, 0.48 eV (56%) in RPBE. Of 5 differences over 0.3 eV between those cases, r²SCAN+rVV10 had the right sign in 3, and was off by 0.45 eV (55%) on average. One reference was measured in supercritical CO₂, and one is our slope through two measured rates. No barrier of a metal precursor, or on a nitride, was checked. As a rough test of energies, one molecule's ligand exchanges in r²SCAN+rVV10 released this share of a whole cycle's measured heat, which includes the film's condensation: 72% for Al₂O₃. These checks, and any counts of repeated searches, are from calculations in our DFT code, another code. On our DFT code's structures for 81 cases, VASP's barriers and energies differed from that code's by a mean 0.016 eV in r²SCAN+rVV10 (1.4% of their mean size), by 0.009 eV or less in HSE06-D3(BJ) and RPBE (under 1%), and by 0.031 eV in rev-vdW-DF2 (3%). In the 38 quickest of 64 cases that were repeated whole, r²SCAN+rVV10's values differed by a median 0.013 eV (1%). But three of those searches ended with another path or site, and had values up to fourfold, or 1.5 eV, apart. RPBE has no dispersion term, so can put a state that dispersion binds, as it does a large adsorbed molecule, far too high. The methods' agreement is therefore also counted without it. A value “on a cluster” is a hybrid's on the slab, corrected to the named method on a cluster that is cut from it, and so isn't independent of that hybrid's."], "members": [{"member": "H₂O", "note": "Its own record lists a doubt.", "r²SCAN+rVV10": 1.73, "CCSD(T) on a cluster": 2.08, "HSE06-D3(BJ)": 1.83, "rev-vdW-DF2": 1.72, "RPBE": 1.66, "ωB97M-V on a cluster": 1.99}, {"member": "NH₃", "note": "Its own record lists a doubt.", "r²SCAN+rVV10": 1.54, "CCSD(T) on a cluster": 1.89, "HSE06-D3(BJ)": 1.66, "rev-vdW-DF2": 1.56, "RPBE": 1.81, "ωB97M-V on a cluster": 1.84}], "agreement": {"margin": 0.03, "all methods but CCSD(T) on a cluster and RPBE and ωB97M-V on a cluster": {"on_each_member's_sign": {"agree": 2, "disagree": 0}, "on_each_pair's_order": {"agree": 1, "disagree": 0}}, "all methods": {"on_each_member's_sign": {"agree": 2, "disagree": 0}, "on_each_pair's_order": {"agree": 0, "disagree": 1}}, "HSE06-D3(BJ) against r²SCAN+rVV10": {"on_each_member's_sign": {"agree": 2, "disagree": 0}, "on_each_pair's_order": {"agree": 1, "disagree": 0}, "mean_difference": 0.11, "mean_absolute_difference_as_percent_of_the_mean_size": 6.7, "mean_absolute_difference_in_changes_between_members_as_percent_of_their_mean_size": 10.5}, "rev-vdW-DF2 against r²SCAN+rVV10": {"on_each_member's_sign": {"agree": 2, "disagree": 0}, "on_each_pair's_order": {"agree": 1, "disagree": 0}, "mean_difference": 0.005, "mean_absolute_difference_as_percent_of_the_mean_size": 0.9, "mean_absolute_difference_in_changes_between_members_as_percent_of_their_mean_size": 15.8}, "CCSD(T) on a cluster against r²SCAN+rVV10": {"on_each_member's_sign": {"agree": 2, "disagree": 0}, "on_each_pair's_order": {"agree": 1, "disagree": 0}, "mean_difference": 0.35, "mean_absolute_difference_as_percent_of_the_mean_size": 21.4, "mean_absolute_difference_in_changes_between_members_as_percent_of_their_mean_size": 0.0}, "RPBE against r²SCAN+rVV10": {"on_each_member's_sign": {"agree": 2, "disagree": 0}, "on_each_pair's_order": {"agree": 0, "disagree": 1}, "mean_difference": 0.1, "mean_absolute_difference_as_percent_of_the_mean_size": 10.4, "mean_absolute_difference_in_changes_between_members_as_percent_of_their_mean_size": 178.9}, "ωB97M-V on a cluster against r²SCAN+rVV10": {"on_each_member's_sign": {"agree": 2, "disagree": 0}, "on_each_pair's_order": {"agree": 1, "disagree": 0}, "mean_difference": 0.28, "mean_absolute_difference_as_percent_of_the_mean_size": 17.1, "mean_absolute_difference_in_changes_between_members_as_percent_of_their_mean_size": 21.1}}}, {"quantity": "the saddle's energy from the gas, in eV", "methods_and_checks": ["Plane-wave PAW DFT on slabs in VASP 6.6.1, with no zero-point terms. A learned potential proposed the structures, r²SCAN+rVV10 converged them, and any other method is a single point on those. This sort of step missed our check against measurements. Against 4 measured apparent activation energies, of silanes with silica's OH and of water with Al–CH₃, with zero-point terms added, r²SCAN+rVV10 was off by 0.27 eV on average (31% of their mean size), and too low in 2. On the same structures the error was 0.26 eV (30%) in HSE06-D3(BJ), 0.28 eV (33%) in rev-vdW-DF2, 0.48 eV (56%) in RPBE. Of 5 differences over 0.3 eV between those cases, r²SCAN+rVV10 had the right sign in 3, and was off by 0.45 eV (55%) on average. One reference was measured in supercritical CO₂, and one is our slope through two measured rates. No barrier of a metal precursor, or on a nitride, was checked. As a rough test of energies, one molecule's ligand exchanges in r²SCAN+rVV10 released this share of a whole cycle's measured heat, which includes the film's condensation: 72% for Al₂O₃. These checks, and any counts of repeated searches, are from calculations in our DFT code, another code. On our DFT code's structures for 81 cases, VASP's barriers and energies differed from that code's by a mean 0.016 eV in r²SCAN+rVV10 (1.4% of their mean size), by 0.009 eV or less in HSE06-D3(BJ) and RPBE (under 1%), and by 0.031 eV in rev-vdW-DF2 (3%). In the 38 quickest of 64 cases that were repeated whole, r²SCAN+rVV10's values differed by a median 0.013 eV (1%). But three of those searches ended with another path or site, and had values up to fourfold, or 1.5 eV, apart. RPBE has no dispersion term, so can put a state that dispersion binds, as it does a large adsorbed molecule, far too high. The methods' agreement is therefore also counted without it. A value “on a cluster” is a hybrid's on the slab, corrected to the named method on a cluster that is cut from it, and so isn't independent of that hybrid's."], "members": [{"member": "H₂O", "note": "Its own record lists a doubt.", "r²SCAN+rVV10": 0.9, "CCSD(T) on a cluster": 1.34, "HSE06-D3(BJ)": 1.09, "rev-vdW-DF2": 0.99, "RPBE": 1.49, "ωB97M-V on a cluster": 1.26}, {"member": "NH₃", "note": "Its own record lists a doubt.", "r²SCAN+rVV10": 0.9, "CCSD(T) on a cluster": 1.25, "HSE06-D3(BJ)": 1.01, "rev-vdW-DF2": 0.94, "RPBE": 1.48, "ωB97M-V on a cluster": 1.2}], "agreement": {"margin": 0.03, "all methods but CCSD(T) on a cluster and RPBE and ωB97M-V on a cluster": {"on_each_member's_sign": {"agree": 2, "disagree": 0}, "on_each_pair's_order": {"agree": 0, "disagree": 0, "too_close_to_tell": 1}}, "all methods": {"on_each_member's_sign": {"agree": 2, "disagree": 0}, "on_each_pair's_order": {"agree": 0, "disagree": 0, "too_close_to_tell": 1}}, "HSE06-D3(BJ) against r²SCAN+rVV10": {"on_each_member's_sign": {"agree": 2, "disagree": 0}, "on_each_pair's_order": {"agree": 0, "disagree": 0, "too_close_to_tell": 1}, "mean_difference": 0.15, "mean_absolute_difference_as_percent_of_the_mean_size": 16.7, "mean_absolute_difference_in_changes_between_members_as_percent_of_their_mean_size": null}, "rev-vdW-DF2 against r²SCAN+rVV10": {"on_each_member's_sign": {"agree": 2, "disagree": 0}, "on_each_pair's_order": {"agree": 0, "disagree": 0, "too_close_to_tell": 1}, "mean_difference": 0.065, "mean_absolute_difference_as_percent_of_the_mean_size": 7.2, "mean_absolute_difference_in_changes_between_members_as_percent_of_their_mean_size": null}, "CCSD(T) on a cluster against r²SCAN+rVV10": {"on_each_member's_sign": {"agree": 2, "disagree": 0}, "on_each_pair's_order": {"agree": 0, "disagree": 0, "too_close_to_tell": 1}, "mean_difference": 0.395, "mean_absolute_difference_as_percent_of_the_mean_size": 43.9, "mean_absolute_difference_in_changes_between_members_as_percent_of_their_mean_size": null}, "RPBE against r²SCAN+rVV10": {"on_each_member's_sign": {"agree": 2, "disagree": 0}, "on_each_pair's_order": {"agree": 0, "disagree": 0, "too_close_to_tell": 1}, "mean_difference": 0.585, "mean_absolute_difference_as_percent_of_the_mean_size": 65.0, "mean_absolute_difference_in_changes_between_members_as_percent_of_their_mean_size": null}, "ωB97M-V on a cluster against r²SCAN+rVV10": {"on_each_member's_sign": {"agree": 2, "disagree": 0}, "on_each_pair's_order": {"agree": 0, "disagree": 0, "too_close_to_tell": 1}, "mean_difference": 0.33, "mean_absolute_difference_as_percent_of_the_mean_size": 36.7, "mean_absolute_difference_in_changes_between_members_as_percent_of_their_mean_size": null}}}, {"quantity": "the adsorption energy, in eV", "methods_and_checks": ["Plane-wave PAW DFT on slabs in VASP 6.6.1, with no zero-point terms. A learned potential proposed the structures, r²SCAN+rVV10 converged them, and any other method is a single point on those. This sort of step missed our check against measurements. Against 4 measured apparent activation energies, of silanes with silica's OH and of water with Al–CH₃, with zero-point terms added, r²SCAN+rVV10 was off by 0.27 eV on average (31% of their mean size), and too low in 2. On the same structures the error was 0.26 eV (30%) in HSE06-D3(BJ), 0.28 eV (33%) in rev-vdW-DF2, 0.48 eV (56%) in RPBE. Of 5 differences over 0.3 eV between those cases, r²SCAN+rVV10 had the right sign in 3, and was off by 0.45 eV (55%) on average. One reference was measured in supercritical CO₂, and one is our slope through two measured rates. No barrier of a metal precursor, or on a nitride, was checked. As a rough test of energies, one molecule's ligand exchanges in r²SCAN+rVV10 released this share of a whole cycle's measured heat, which includes the film's condensation: 72% for Al₂O₃. These checks, and any counts of repeated searches, are from calculations in our DFT code, another code. On our DFT code's structures for 81 cases, VASP's barriers and energies differed from that code's by a mean 0.016 eV in r²SCAN+rVV10 (1.4% of their mean size), by 0.009 eV or less in HSE06-D3(BJ) and RPBE (under 1%), and by 0.031 eV in rev-vdW-DF2 (3%). In the 38 quickest of 64 cases that were repeated whole, r²SCAN+rVV10's values differed by a median 0.013 eV (1%). But three of those searches ended with another path or site, and had values up to fourfold, or 1.5 eV, apart. RPBE has no dispersion term, so can put a state that dispersion binds, as it does a large adsorbed molecule, far too high. The methods' agreement is therefore also counted without it. A value “on a cluster” is a hybrid's on the slab, corrected to the named method on a cluster that is cut from it, and so isn't independent of that hybrid's."], "members": [{"member": "H₂O", "note": "Its own record lists a doubt.", "r²SCAN+rVV10": -0.83, "CCSD(T) on a cluster": -0.74, "HSE06-D3(BJ)": -0.75, "rev-vdW-DF2": -0.73, "RPBE": -0.17, "ωB97M-V on a cluster": -0.73}, {"member": "NH₃", "note": "Its own record lists a doubt.", "r²SCAN+rVV10": -0.65, "CCSD(T) on a cluster": -0.64, "HSE06-D3(BJ)": -0.65, "rev-vdW-DF2": -0.62, "RPBE": -0.33, "ωB97M-V on a cluster": -0.64}], "agreement": {"margin": 0.03, "all methods but CCSD(T) on a cluster and RPBE and ωB97M-V on a cluster": {"on_each_member's_sign": {"agree": 2, "disagree": 0}, "on_each_pair's_order": {"agree": 1, "disagree": 0}}, "all methods": {"on_each_member's_sign": {"agree": 2, "disagree": 0}, "on_each_pair's_order": {"agree": 0, "disagree": 1}}, "HSE06-D3(BJ) against r²SCAN+rVV10": {"on_each_member's_sign": {"agree": 2, "disagree": 0}, "on_each_pair's_order": {"agree": 1, "disagree": 0}, "mean_difference": 0.04, "mean_absolute_difference_as_percent_of_the_mean_size": 5.4, "mean_absolute_difference_in_changes_between_members_as_percent_of_their_mean_size": 44.4}, "rev-vdW-DF2 against r²SCAN+rVV10": {"on_each_member's_sign": {"agree": 2, "disagree": 0}, "on_each_pair's_order": {"agree": 1, "disagree": 0}, "mean_difference": 0.065, "mean_absolute_difference_as_percent_of_the_mean_size": 8.8, "mean_absolute_difference_in_changes_between_members_as_percent_of_their_mean_size": 38.9}, "CCSD(T) on a cluster against r²SCAN+rVV10": {"on_each_member's_sign": {"agree": 2, "disagree": 0}, "on_each_pair's_order": {"agree": 1, "disagree": 0}, "mean_difference": 0.05, "mean_absolute_difference_as_percent_of_the_mean_size": 6.8, "mean_absolute_difference_in_changes_between_members_as_percent_of_their_mean_size": 44.4}, "RPBE against r²SCAN+rVV10": {"on_each_member's_sign": {"agree": 2, "disagree": 0}, "on_each_pair's_order": {"agree": 0, "disagree": 1}, "mean_difference": 0.49, "mean_absolute_difference_as_percent_of_the_mean_size": 66.2, "mean_absolute_difference_in_changes_between_members_as_percent_of_their_mean_size": 188.9}, "ωB97M-V on a cluster against r²SCAN+rVV10": {"on_each_member's_sign": {"agree": 2, "disagree": 0}, "on_each_pair's_order": {"agree": 1, "disagree": 0}, "mean_difference": 0.055, "mean_absolute_difference_as_percent_of_the_mean_size": 7.4, "mean_absolute_difference_in_changes_between_members_as_percent_of_their_mean_size": 50.0}}}, {"quantity": "the reaction energy, in eV", "methods_and_checks": ["Plane-wave PAW DFT on slabs in VASP 6.6.1, with no zero-point terms. A learned potential proposed the structures, r²SCAN+rVV10 converged them, and any other method is a single point on those. This sort of step missed our check against measurements. Against 4 measured apparent activation energies, of silanes with silica's OH and of water with Al–CH₃, with zero-point terms added, r²SCAN+rVV10 was off by 0.27 eV on average (31% of their mean size), and too low in 2. On the same structures the error was 0.26 eV (30%) in HSE06-D3(BJ), 0.28 eV (33%) in rev-vdW-DF2, 0.48 eV (56%) in RPBE. Of 5 differences over 0.3 eV between those cases, r²SCAN+rVV10 had the right sign in 3, and was off by 0.45 eV (55%) on average. One reference was measured in supercritical CO₂, and one is our slope through two measured rates. No barrier of a metal precursor, or on a nitride, was checked. As a rough test of energies, one molecule's ligand exchanges in r²SCAN+rVV10 released this share of a whole cycle's measured heat, which includes the film's condensation: 72% for Al₂O₃. These checks, and any counts of repeated searches, are from calculations in our DFT code, another code. On our DFT code's structures for 81 cases, VASP's barriers and energies differed from that code's by a mean 0.016 eV in r²SCAN+rVV10 (1.4% of their mean size), by 0.009 eV or less in HSE06-D3(BJ) and RPBE (under 1%), and by 0.031 eV in rev-vdW-DF2 (3%). In the 38 quickest of 64 cases that were repeated whole, r²SCAN+rVV10's values differed by a median 0.013 eV (1%). But three of those searches ended with another path or site, and had values up to fourfold, or 1.5 eV, apart. RPBE has no dispersion term, so can put a state that dispersion binds, as it does a large adsorbed molecule, far too high. The methods' agreement is therefore also counted without it. A value “on a cluster” is a hybrid's on the slab, corrected to the named method on a cluster that is cut from it, and so isn't independent of that hybrid's."], "members": [{"member": "H₂O", "note": "Its own record lists a doubt.", "r²SCAN+rVV10": -1.3, "HSE06-D3(BJ)": -1.13, "rev-vdW-DF2": -1.16, "RPBE": -0.93}, {"member": "NH₃", "note": "Its own record lists a doubt. In RPBE another of its products lies lower.", "r²SCAN+rVV10": -0.86, "HSE06-D3(BJ)": -0.76, "rev-vdW-DF2": -0.77, "RPBE": -0.38}], "agreement": {"margin": 0.03, "all methods but RPBE": {"on_each_member's_sign": {"agree": 2, "disagree": 0}, "on_each_pair's_order": {"agree": 1, "disagree": 0}}, "all methods": {"on_each_member's_sign": {"agree": 2, "disagree": 0}, "on_each_pair's_order": {"agree": 1, "disagree": 0}}, "HSE06-D3(BJ) against r²SCAN+rVV10": {"on_each_member's_sign": {"agree": 2, "disagree": 0}, "on_each_pair's_order": {"agree": 1, "disagree": 0}, "mean_difference": 0.135, "mean_absolute_difference_as_percent_of_the_mean_size": 12.5, "mean_absolute_difference_in_changes_between_members_as_percent_of_their_mean_size": 15.9}, "rev-vdW-DF2 against r²SCAN+rVV10": {"on_each_member's_sign": {"agree": 2, "disagree": 0}, "on_each_pair's_order": {"agree": 1, "disagree": 0}, "mean_difference": 0.115, "mean_absolute_difference_as_percent_of_the_mean_size": 10.6, "mean_absolute_difference_in_changes_between_members_as_percent_of_their_mean_size": 11.4}, "RPBE against r²SCAN+rVV10": {"on_each_member's_sign": {"agree": 2, "disagree": 0}, "on_each_pair's_order": {"agree": 1, "disagree": 0}, "mean_difference": 0.425, "mean_absolute_difference_as_percent_of_the_mean_size": 39.4, "mean_absolute_difference_in_changes_between_members_as_percent_of_their_mean_size": 25.0}}}]}